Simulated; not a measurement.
{"formula": "AlAs", "crystal": "AlAs", "space_group": "F-43m", "property": "how much a point defect lowers the lattice thermal conductivity", "of": {"defect": "Cu between the atoms", "charge": 1, "unpaired_electrons": 0, "masses_amu": {"Cu": 63.5}, "1e20_per_cm3_as_percent_of_the_atoms": 0.23}, "series": ["Defects between the atoms in AlAs, at a charge of +1, as scatterers of heat", "Cu between the atoms in AlAs, at each charge, as a scatterer of heat", "Cu between the atoms in different crystals, at a charge of +1, as a scatterer of heat"], "method": {"programs": "VASP 6.6.1 for the forces, phono3py 4.13 for three-phonon scattering and the Boltzmann equation, FourPhonon 1.3 for four-phonon scattering, and our own scripts for the sum over the three lowest branches, isotope scattering (by Tamura's formula), relaxations, force constants and T-matrix", "steps": ["The defect's spin and starting structure were taken from a separate search of ours in VASP, among several structures. By that search's energies in r²SCAN, set against HSE06's band edges, this is its stable charge for Fermi levels from 0 to 2.03 eV above the valence-band top, in a gap of 2.09 eV.", "It was relaxed in r²SCAN in supercells of 64 and 216 sites, and from r²SCAN's structure in HSE06 and in PBEsol in 64, each at that method's own lattice constants, in a uniform background charge. Since one k-point can distort a defect in the small supercell, r²SCAN relaxed it there with 4 symmetric ones, and the force that one alone then leaves was taken out of the other two methods' relaxations. Its distances and stretching constants are given for the large supercell in r²SCAN, and for the small one in the other two.", "In each of those, force constants were calculated for the guest and its first neighbours, and for any far-moved or spin-bearing atoms and their neighbours, by moves of ±0.02 Å, with symmetry used for equivalent atoms. HSE06 and PBEsol take the change from the small supercell to the large one from r²SCAN. Further out, to about 11 Å, the change in the force constants comes from the defect's strain and the pure crystal's third-order constants.", "Each phonon's rate of scattering is the T-matrix's, which holds to all orders for one defect in an endless crystal (after Mingo and others, 2010). It's averaged over the defect's orientations, multiplied by the concentration, and added to the phonon's other rates. A rate that is given for a frequency is a weighted mean over the phonons within about 12% of it, each scaled to it as the fourth power (or within about 20% and as the square, for the pure crystal's). So near a sharp resonance it can be far from the rate at that very frequency. Mass and bonds interfere, so their separate parts don't add up to the whole. A resonance here is a frequency at which one scattering channel's phase shift rises through an odd multiple of π/2, where that channel scatters as strongly as it can. It may be sharp or very broad, and is counted only if the shift goes on by at least 0.1π before it falls back. The shifts are found with the crystal's spectrum smoothed over about 0.2% of its highest frequency, so a resonance that needs a sharper feature of that spectrum, such as a flat band's edge, isn't counted. In 200 tests on coarser grids of frequencies and wavevectors, 96% gave the same result within 3%. In the others the lowest resonance moved by up to 60%, or was found on only one grid.", "The pure crystal was relaxed in each method, at 0 K and with no thermal expansion. HSE06's was relaxed in r²SCAN with the hybrid's change in the forces and stress added, as found in a supercell of 64 atoms.", "Its harmonic force constants come from moving each atom by ±0.02 Å, in r²SCAN in a supercell of 216 atoms. HSE06's and PBEsol's are those, plus the method's own difference from r²SCAN in 64 atoms. Each supercell has one k-point, away from Γ, and a cutoff of 420 eV. The dipoles' long-range part has VASP's Born charges in PBEsol, and the electronic permittivity in r²SCAN from our DFT code. It's multiplied by 0.99 in HSE06 and 0.89 in PBEsol, as fitted to their distant force constants.", "Its third- and fourth-order constants were fitted to the forces in small, randomly shaken supercells, in r²SCAN and in PBEsol. HSE06 has no fit of its own. It takes r²SCAN's, with the third order multiplied by 1.01, the ratio of the two methods' cubic forces in one shaken supercell.", "The conductivity is the lattice's alone, with three-phonon, four-phonon and natural isotope scattering, and is a mean over directions unless one is named. Relaxation times were summed over a mesh of 29,791 wavevectors, except in the three lowest branches, which our own script summed over 6,000 distinct ones that crowd towards Γ. There the three- and four-phonon rates are interpolated, with the three-phonon ones near Γ calculated on meshes two and four times as fine. For longer waves than were calculated, both are taken to fall as the square of the frequency. What the full solution of the Boltzmann equation adds to the relaxation times' result was taken from a mesh of 9,261 wavevectors, and the tunnelling between branches was added."], "known_error": "This method missed our pass mark against measurements at 300 K. For 11 impurities that give few free carriers, r²SCAN's added thermal resistivity is typically off by a factor of 1.6, either way, where the mark was 1.5. The worst three are off by 2.5 to 3, and the conductivity itself typically by 22%. Of 21 pairs of their samples that differ clearly, 15 are in the right order. A twelfth impurity gave no result. No interstitial is in that check. It's much worse for dopants that give free carriers. For five in Si, 3C-SiC and GaN, the measured added resistivity is typically four times r²SCAN's, and can be far more, probably because the carriers' own scattering is left out. So these values aren't those of a crystal with that many free carriers. The change in the force constants is cut off beyond the nearest atoms, in every method alike. Against r²SCAN's own forces for a frozen sound wave, on ten dopants, that put the bonds' part of the scattering off by about 10% in the middle of the acoustic band, and by a typical factor of 1.5 (2.7 at worst) at the lowest frequencies tested, either way. Against published calculations of 12 defects, r²SCAN's added resistivity is within 40% for nine. For three shallow dopants it's about two to four times smaller than theirs, which we haven't explained."}, "results": {"r²SCAN": {"mean_conductivity_at_300_K_without_free_carriers_W_per_m_K": {"pure": 99.9, "1e17 per cm³": 99.4, "1e18 per cm³": 95.1, "1e19 per cm³": 73.5, "1e20 per cm³": 33.1, "1e21 per cm³": 12.3}, "defects_per_cm3_that_lower_it_by": {"a tenth": 2.4e+18, "half": 3.7e+19}, "with_1e20_defects_per_cm3": {"fall_at_300_K_percent": 67, "added_thermal_resistivity_at_300_K_m_K_per_kW": 20, "conductivity_at_300_K_with_part_of_the_scattering_W_per_m_K": {"the change of the bonds alone, as if the guest had no mass": 53.4}, "other_conductivities_W_per_m_K": {"at 200 K": {"pure": 173, "with_defects": 44.6}, "at 400 K": {"pure": 68.4, "with_defects": 27.0}, "at 600 K": {"pure": 39.9, "with_defects": 20.0}, "with boundaries that limit free paths to 20 nm, at 300 K": {"pure": 9.52, "with_defects": 6.8}, "with boundaries that limit free paths to 100 nm, at 300 K": {"pure": 27.6, "with_defects": 13.5}, "with boundaries that limit free paths to 1000 nm, at 300 K": {"pure": 68.7, "with_defects": 22.3}}, "below_which_half_of_the_heat_is_carried_by_relaxation_times_at_300_K": {"frequency_THz": {"pure": 2.5}, "free_path_nm": {"pure": 350}}, "mean_scattering_rates_of_phonons_at_300_K_per_ns": {"0.5 THz": {"by_the_defects": 0.018, "by_their_bonds_alone": 0.0037, "in_the_pure_crystal": 1.0}, "1 THz": {"by_the_defects": 0.67, "by_their_bonds_alone": 0.078, "in_the_pure_crystal": 3.3}, "1.5 THz": {"by_the_defects": 41, "by_their_bonds_alone": 0.71, "in_the_pure_crystal": 4.8}, "2 THz": {"by_the_defects": 69, "by_their_bonds_alone": 10, "in_the_pure_crystal": 7.1}, "3 THz": {"by_the_defects": 69, "by_their_bonds_alone": 55, "in_the_pure_crystal": 18}, "4 THz": {"by_the_defects": 110, "by_their_bonds_alone": 33, "in_the_pure_crystal": 54}}}, "lowest_resonance": {"frequency_THz": 1.7}, "the_guest's_neighbours": [{"to": "4 As", "distance_Å": 2.49, "stretching_constant_eV_per_Å2": 2.4}, {"to": "6 Al", "distance_Å": 2.89, "stretching_constant_eV_per_Å2": 0.6}], "principal_stiffnesses_against_moving_that_atom_alone_eV_per_Å2": {"Cu": [2.4, 2.4, 2.4]}}, "HSE06": {"mean_conductivity_at_300_K_without_free_carriers_W_per_m_K": {"pure": 99.6, "1e17 per cm³": 99.0, "1e18 per cm³": 94.8, "1e19 per cm³": 73.3, "1e20 per cm³": 33.9, "1e21 per cm³": 12.9}, "defects_per_cm3_that_lower_it_by": {"a tenth": 2.4e+18, "half": 3.8e+19}, "with_1e20_defects_per_cm3": {"fall_at_300_K_percent": 66, "added_thermal_resistivity_at_300_K_m_K_per_kW": 19, "conductivity_at_300_K_with_part_of_the_scattering_W_per_m_K": {"the change of the bonds alone, as if the guest had no mass": 60.9}, "other_conductivities_W_per_m_K": {"at 200 K": {"pure": 173, "with_defects": 46.4}, "at 400 K": {"pure": 68.3, "with_defects": 27.5}, "at 600 K": {"pure": 40.2, "with_defects": 20.2}, "with boundaries that limit free paths to 20 nm, at 300 K": {"pure": 9.58, "with_defects": 6.76}, "with boundaries that limit free paths to 100 nm, at 300 K": {"pure": 27.6, "with_defects": 13.3}, "with boundaries that limit free paths to 1000 nm, at 300 K": {"pure": 68.2, "with_defects": 22.5}}, "below_which_half_of_the_heat_is_carried_by_relaxation_times_at_300_K": {"frequency_THz": {"pure": 2.5}, "free_path_nm": {"pure": 360}}, "mean_scattering_rates_of_phonons_at_300_K_per_ns": {"0.5 THz": {"by_the_defects": 0.016, "by_their_bonds_alone": 0.002, "in_the_pure_crystal": 1.1}, "1 THz": {"by_the_defects": 0.47, "by_their_bonds_alone": 0.042, "in_the_pure_crystal": 3.3}, "1.5 THz": {"by_the_defects": 10, "by_their_bonds_alone": 0.37, "in_the_pure_crystal": 4.5}, "2 THz": {"by_the_defects": 170, "by_their_bonds_alone": 4.3, "in_the_pure_crystal": 7.2}, "3 THz": {"by_the_defects": 69, "by_their_bonds_alone": 38, "in_the_pure_crystal": 19}, "4 THz": {"by_the_defects": 110, "by_their_bonds_alone": 33, "in_the_pure_crystal": 46}}}, "lowest_resonance": {"frequency_THz": 1.9}, "the_guest's_neighbours": [{"to": "4 As", "distance_Å": 2.5, "stretching_constant_eV_per_Å2": 2.5}, {"to": "6 Al", "distance_Å": 2.88, "stretching_constant_eV_per_Å2": 0.8}], "principal_stiffnesses_against_moving_that_atom_alone_eV_per_Å2": {"Cu": [2.7, 2.7, 2.7]}}, "PBEsol": {"mean_conductivity_at_300_K_without_free_carriers_W_per_m_K": {"pure": 70.6, "1e17 per cm³": 70.3, "1e18 per cm³": 67.5, "1e19 per cm³": 54.4, "1e20 per cm³": 27.8, "1e21 per cm³": 11.1}, "defects_per_cm3_that_lower_it_by": {"a tenth": 2.8e+18, "half": 5.2e+19}, "with_1e20_defects_per_cm3": {"fall_at_300_K_percent": 61, "added_thermal_resistivity_at_300_K_m_K_per_kW": 22, "conductivity_at_300_K_with_part_of_the_scattering_W_per_m_K": {"the change of the bonds alone, as if the guest had no mass": 46.0}, "other_conductivities_W_per_m_K": {"at 200 K": {"pure": 122, "with_defects": 38.5}, "at 400 K": {"pure": 48.3, "with_defects": 22.2}, "at 600 K": {"pure": 28.2, "with_defects": 15.9}, "with boundaries that limit free paths to 20 nm, at 300 K": {"pure": 8.2, "with_defects": 5.87}, "with boundaries that limit free paths to 100 nm, at 300 K": {"pure": 21.5, "with_defects": 11.1}, "with boundaries that limit free paths to 1000 nm, at 300 K": {"pure": 47.8, "with_defects": 18.4}}, "below_which_half_of_the_heat_is_carried_by_relaxation_times_at_300_K": {"frequency_THz": {"pure": 2.1}, "free_path_nm": {"pure": 310}}, "mean_scattering_rates_of_phonons_at_300_K_per_ns": {"0.5 THz": {"by_the_defects": 0.022, "by_their_bonds_alone": 0.0033, "in_the_pure_crystal": 1.4}, "1 THz": {"by_the_defects": 0.85, "by_their_bonds_alone": 0.078, "in_the_pure_crystal": 3.4}, "1.5 THz": {"by_the_defects": 74, "by_their_bonds_alone": 1.0, "in_the_pure_crystal": 5.1}, "2 THz": {"by_the_defects": 58, "by_their_bonds_alone": 48, "in_the_pure_crystal": 14}, "3 THz": {"by_the_defects": 64, "by_their_bonds_alone": 37, "in_the_pure_crystal": 35}, "4 THz": {"by_the_defects": 120, "by_their_bonds_alone": 49, "in_the_pure_crystal": 43}}}, "lowest_resonance": {"frequency_THz": 1.7}, "the_guest's_neighbours": [{"to": "4 As", "distance_Å": 2.5, "stretching_constant_eV_per_Å2": 2.3}, {"to": "6 Al", "distance_Å": 2.88, "stretching_constant_eV_per_Å2": 0.6}], "principal_stiffnesses_against_moving_that_atom_alone_eV_per_Å2": {"Cu": [2.4, 2.4, 2.4]}}}, "agreement": "At 300 K, 1e20 of these defects per cm³ lower the mean conductivity by 67% in r²SCAN, 66% in HSE06 and 61% in PBEsol. So the methods agree closely on the added resistivity, whose largest value is 1.12 times the smallest. The lowest resonance is at 1.7 THz in r²SCAN, 1.9 THz in HSE06 and 1.7 THz in PBEsol.", "structure": {"host": {"cell_in_Å": {"r²SCAN": {"a": 5.677}, "HSE06": {"a": 5.676}, "PBEsol": {"a": 5.682}}, "sites_in_r²SCAN": [["Al", "4a", 0.0, 0.0, 0.0], ["As", "4c", 0.25, 0.25, 0.25]], "starting_structure": "a measured one from the Crystallography Open Database"}, "the_guest's_place_in_r²SCAN_as_fractions_of_the_cell": [0.0, 0.0, 0.5], "nearby_atoms_in_r²SCAN_in_Å_from_the_guest_with_x_along_a_and_y_in_the_plane_of_a_and_b": [["Cu", 0.0, 0.0, 0.0], ["As", -1.44, 1.44, 1.44], ["As", 1.44, -1.44, 1.44], ["As", -1.44, -1.44, -1.44], ["As", 1.44, 1.44, -1.44], ["Al", 0.0, 0.0, 2.89], ["Al", -2.89, 0.0, 0.0], ["Al", 0.0, 2.89, 0.0], ["Al", 0.0, -2.89, 0.0], ["Al", 2.89, 0.0, 0.0], ["Al", 0.0, 0.0, -2.89]]}, "notes": {"on all the methods": ["These values are for this defect alone, spread at random, with no clusters or precipitates. The higher concentrations may be far more than the crystal can dissolve.", "A charged defect comes with free carriers or with other defects that balance its charge, and their own scattering is left out, as is any heat that carriers conduct. For a shallow dopant, the free carriers can scatter more than the dopant does.", "The charge's pull on the ions is included only within the supercell. In 16 tests in r²SCAN, carrying it on to 11 Å by Coulomb's law typically raised the added resistivity by about 10% (from −4 to +21%), so it's probably a little low here, unless other charges screen that pull. The rates at the lowest frequencies typically rose by half, and at most nearly threefold, while some others fell. In 56 more tests it moved the lowest resonance by over 10% in about a tenth, and at most by a factor of two.", "Spin–orbit coupling is left out.", "In r²SCAN, the added resistivity at 1e20 per cm³ changes by 1.1% without the finest mesh of wavevectors, by relaxation times.", "The pure crystal's own force constants and scattering rates were calculated once beforehand, in 100 core-hours, which the runs below leave out.", "VASP prints its BRMIX warning once in a charged cell's first, rough run, since that starts from neutral atoms' density. That one is harmless."], "on r²SCAN": ["Left free, it lost some of the symmetry of r²SCAN's structure in the small supercell, but gained under 1 meV by that. The single k-point lacks that symmetry too and is the likely cause, so it was relaxed again with the symmetry held, and that is the structure used."]}, "run_times": ["r²SCAN relaxation in VASP, 3 runs (65 to 217 atoms): 799 to 3,287 s each on 32 vCPUs (AMD EPYC).", "r²SCAN relaxation in VASP (65 atoms): 384 s on 16 vCPUs (Intel Xeon).", "r²SCAN force constants in VASP (65 atoms): 701 s on 16 vCPUs (AMD EPYC).", "the change in the force constants, and the supercell's stability, 4 runs: 1 to 2 s each on 4 vCPUs (Intel Xeon).", "r²SCAN force constants in VASP, 3 runs (217 atoms): 1,205 to 3,464 s each on 32 vCPUs (AMD EPYC, Intel Xeon).", "the T-matrix, and the Boltzmann equation in phono3py, 3 runs: 272 to 554 s each on 16 vCPUs (AMD EPYC, Intel Xeon).", "the scattering's phase shifts, for any resonances, 3 runs: 59 to 72 s each on 16 vCPUs (AMD EPYC, Intel Xeon).", "HSE06 relaxation in VASP (65 atoms): 277 s on 16 vCPUs (AMD EPYC).", "HSE06 force constants in VASP (65 atoms): 1,700 s on 16 vCPUs (AMD EPYC).", "PBEsol relaxation in VASP (65 atoms): 80 s on 16 vCPUs (Intel Xeon).", "PBEsol force constants in VASP (65 atoms): 297 s on 16 vCPUs (Intel Xeon)."]}